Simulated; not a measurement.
{"series": "ZnO with n Li on cation sites and n Al on cation sites, in a cell of 48 formula units, stress-free", "what_changes": "the number n", "about": "These values are gathered from the members' own records, and the series may have further members that aren't given here. A pair of members is compared in the methods that have both. The methods disagree on it if two put it in opposite orders, each by more than any stated margin, and it's otherwise too close to tell if one is within that margin. Signs are counted likewise. A percentage is null where the mean size is within the margin. Agreement between methods doesn't show that they're right.", "quantities": [{"quantity": "the rock salt phase's energy over the wurtzite phase's, in meV per formula unit", "methods_and_checks": ["DFT, from structures that the learned potential PET-MAD proposed. Each semilocal functional has its own relaxations, and any other method is a single point on those of r²SCAN+rVV10. Rock salt's cations are always quasi-random. The nearest checks against measurements follow, for r²SCAN+rVV10. The dopant's share past which rock salt is lower than wurtzite, against where it first appears in films: 33% off on 4 values (mark 25%). This missed our marks. It's 49% against 35 to 40% in AlScN, 37% against 58% in ZnMgO, and 19% against 30% in AlCrN."], "members": [{"member": "n = 0 (Zn48O48)", "r²SCAN+rVV10": 151.7, "r²SCAN": 205.9, "PBEsol": 224.2, "LDA": 216.7, "HSE06": 263.4, "RPA@r²SCAN": 161.8}, {"member": "n = 2 (Zn44Li2Al2O48)", "r²SCAN+rVV10": 131.0, "r²SCAN": 182.8, "PBEsol": 193.7, "LDA": 183.3, "HSE06": 236.0}, {"member": "n = 4 (Zn40Li4Al4O48)", "r²SCAN+rVV10": 81.0, "r²SCAN": 130.9, "PBEsol": 137.0, "LDA": 122.0, "HSE06": 179.0}, {"member": "n = 8 (Zn32Li8Al8O48)", "r²SCAN+rVV10": 29.9, "r²SCAN": 76.1, "PBEsol": 70.2, "LDA": 48.2, "HSE06": 116.2}, {"member": "n = 12 (Zn24Li12Al12O48)", "r²SCAN+rVV10": -26.0, "r²SCAN": 15.7, "PBEsol": -1.3, "LDA": -29.1, "HSE06": 47.6}], "agreement": {"margin": 2.0, "all methods": {"on_each_member's_sign": {"agree": 4, "disagree": 1}, "on_each_pair's_order": {"agree": 10, "disagree": 0}}, "r²SCAN against r²SCAN+rVV10": {"on_each_member's_sign": {"agree": 4, "disagree": 1}, "on_each_pair's_order": {"agree": 10, "disagree": 0}, "mean_difference": 48.8, "mean_absolute_difference_as_percent_of_the_mean_size": 58.1, "mean_absolute_difference_in_changes_between_members_as_percent_of_their_mean_size": 6.7}, "PBEsol against r²SCAN+rVV10": {"on_each_member's_sign": {"agree": 4, "disagree": 0, "too_close_to_tell": 1}, "on_each_pair's_order": {"agree": 10, "disagree": 0}, "mean_difference": 51.2, "mean_absolute_difference_as_percent_of_the_mean_size": 61.1, "mean_absolute_difference_in_changes_between_members_as_percent_of_their_mean_size": 25.8}, "LDA against r²SCAN+rVV10": {"on_each_member's_sign": {"agree": 5, "disagree": 0}, "on_each_pair's_order": {"agree": 10, "disagree": 0}, "mean_difference": 34.7, "mean_absolute_difference_as_percent_of_the_mean_size": 42.8, "mean_absolute_difference_in_changes_between_members_as_percent_of_their_mean_size": 37.3}, "HSE06 against r²SCAN+rVV10": {"on_each_member's_sign": {"agree": 4, "disagree": 1}, "on_each_pair's_order": {"agree": 10, "disagree": 0}, "mean_difference": 94.9, "mean_absolute_difference_as_percent_of_the_mean_size": 113.1, "mean_absolute_difference_in_changes_between_members_as_percent_of_their_mean_size": 20.8}}}, {"quantity": "the wurtzite phase's gap, in eV", "methods_and_checks": ["DFT, from structures that the learned potential PET-MAD proposed. Each semilocal functional has its own relaxations, and any other method is a single point on those of r²SCAN+rVV10. The gap counts a defect's level. The nearest checks against measurements follow. The HSE06 gap, against AlScN, AlBN, AlYN and ZnMgO films: 12% off on 13 values (mark 10%); the changes are 39% off; 7 of 8 go the right way. This missed our marks."], "members": [{"member": "n = 0 (Zn48O48)", "r²SCAN+rVV10": 1.21, "r²SCAN": 1.26, "PBEsol": 0.72, "LDA": 0.81, "HSE06": 2.57, "G₀W₀@r²SCAN": 3.09}, {"member": "n = 2 (Zn44Li2Al2O48)", "r²SCAN+rVV10": 1.29, "r²SCAN": 1.34, "PBEsol": 0.81, "LDA": 0.9, "HSE06": 2.61}, {"member": "n = 4 (Zn40Li4Al4O48)", "r²SCAN+rVV10": 1.29, "r²SCAN": 1.33, "PBEsol": 0.82, "LDA": 0.89, "HSE06": 2.57}, {"member": "n = 8 (Zn32Li8Al8O48)", "r²SCAN+rVV10": 1.42, "r²SCAN": 1.45, "PBEsol": 0.94, "LDA": 1.02, "HSE06": 2.64}, {"member": "n = 12 (Zn24Li12Al12O48)", "r²SCAN+rVV10": 1.65, "r²SCAN": 1.67, "PBEsol": 1.15, "LDA": 1.27, "HSE06": 2.78}], "agreement": {"margin": 0.03, "all methods": {"on_each_member's_sign": {"agree": 5, "disagree": 0}, "on_each_pair's_order": {"agree": 7, "disagree": 0, "too_close_to_tell": 3}}, "r²SCAN against r²SCAN+rVV10": {"on_each_member's_sign": {"agree": 5, "disagree": 0}, "on_each_pair's_order": {"agree": 9, "disagree": 0, "too_close_to_tell": 1}, "mean_difference": 0.038, "mean_absolute_difference_as_percent_of_the_mean_size": 2.8, "mean_absolute_difference_in_changes_between_members_as_percent_of_their_mean_size": 7.9}, "PBEsol against r²SCAN+rVV10": {"on_each_member's_sign": {"agree": 5, "disagree": 0}, "on_each_pair's_order": {"agree": 9, "disagree": 0, "too_close_to_tell": 1}, "mean_difference": -0.484, "mean_absolute_difference_as_percent_of_the_mean_size": 35.3, "mean_absolute_difference_in_changes_between_members_as_percent_of_their_mean_size": 6.9}, "LDA against r²SCAN+rVV10": {"on_each_member's_sign": {"agree": 5, "disagree": 0}, "on_each_pair's_order": {"agree": 9, "disagree": 0, "too_close_to_tell": 1}, "mean_difference": -0.394, "mean_absolute_difference_as_percent_of_the_mean_size": 28.7, "mean_absolute_difference_in_changes_between_members_as_percent_of_their_mean_size": 5.0}, "HSE06 against r²SCAN+rVV10": {"on_each_member's_sign": {"agree": 5, "disagree": 0}, "on_each_pair's_order": {"agree": 7, "disagree": 0, "too_close_to_tell": 3}, "mean_difference": 1.26, "mean_absolute_difference_as_percent_of_the_mean_size": 92.0, "mean_absolute_difference_in_changes_between_members_as_percent_of_their_mean_size": 55.4}}}, {"quantity": "the barrier to uniform reversal by the layered hexagonal structure, in meV per formula unit", "methods_and_checks": ["DFT, from structures that the learned potential PET-MAD proposed. Each semilocal functional has its own relaxations, and any other method is a single point on those of r²SCAN+rVV10. A barrier is its top over the starting state, so it leaves out the larger climb from any lower structure on the way. Barriers have no measured values. The nearest checks against measurements follow, for r²SCAN+rVV10. The steepest slope of a uniform reversal's energy against its polarisation, in stress-free cells, against alloy films' coercive fields: 4.0 times as large on 9 values (mark 50%). This missed our marks. In clamped AlScN it's 6 times. Films switch by nuclei and moving walls. That slope's relative changes, against those of coercive fields: the changes are 39% off; 12 of 14 go the right way. This met our marks."], "members": [{"member": "n = 0 (Zn48O48)", "r²SCAN+rVV10": 107.6, "r²SCAN": 118.8, "PBEsol": 121.7, "LDA": 124.4, "HSE06": 131.2, "RPA@r²SCAN": 106.7}, {"member": "n = 2 (Zn44Li2Al2O48)", "r²SCAN+rVV10": 96.8, "r²SCAN": 107.6, "PBEsol": 107.7, "LDA": 108.4, "HSE06": 118.7}, {"member": "n = 4 (Zn40Li4Al4O48)", "r²SCAN+rVV10": 68.1, "r²SCAN": 78.3, "PBEsol": 77.4, "LDA": 75.2, "HSE06": 86.9}, {"member": "n = 8 (Zn32Li8Al8O48)", "r²SCAN+rVV10": 70.3, "r²SCAN": 78.7, "PBEsol": 73.2, "LDA": 69.5, "HSE06": 84.4}, {"member": "n = 12 (Zn24Li12Al12O48)", "r²SCAN+rVV10": 60.3, "r²SCAN": 68.3, "PBEsol": 58.1, "LDA": 51.4, "HSE06": 72.6}], "agreement": {"margin": 2.0, "all methods": {"on_each_member's_sign": {"agree": 5, "disagree": 0}, "on_each_pair's_order": {"agree": 9, "disagree": 1}}, "r²SCAN against r²SCAN+rVV10": {"on_each_member's_sign": {"agree": 5, "disagree": 0}, "on_each_pair's_order": {"agree": 9, "disagree": 0, "too_close_to_tell": 1}, "mean_difference": 9.72, "mean_absolute_difference_as_percent_of_the_mean_size": 12.1, "mean_absolute_difference_in_changes_between_members_as_percent_of_their_mean_size": 7.1}, "PBEsol against r²SCAN+rVV10": {"on_each_member's_sign": {"agree": 5, "disagree": 0}, "on_each_pair's_order": {"agree": 9, "disagree": 1}, "mean_difference": 7.0, "mean_absolute_difference_as_percent_of_the_mean_size": 9.8, "mean_absolute_difference_in_changes_between_members_as_percent_of_their_mean_size": 32.9}, "LDA against r²SCAN+rVV10": {"on_each_member's_sign": {"agree": 5, "disagree": 0}, "on_each_pair's_order": {"agree": 9, "disagree": 1}, "mean_difference": 5.16, "mean_absolute_difference_as_percent_of_the_mean_size": 11.2, "mean_absolute_difference_in_changes_between_members_as_percent_of_their_mean_size": 51.7}, "HSE06 against r²SCAN+rVV10": {"on_each_member's_sign": {"agree": 5, "disagree": 0}, "on_each_pair's_order": {"agree": 9, "disagree": 1}, "mean_difference": 18.1, "mean_absolute_difference_as_percent_of_the_mean_size": 22.5, "mean_absolute_difference_in_changes_between_members_as_percent_of_their_mean_size": 24.7}}}, {"quantity": "the barrier on the lowest free path found, in meV per formula unit", "methods_and_checks": ["DFT, from structures that the learned potential PET-MAD proposed. Each semilocal functional has its own relaxations, and any other method is a single point on those of r²SCAN+rVV10. A barrier is its top over the starting state, so it leaves out the larger climb from any lower structure on the way. On a free path the rows of atoms needn't reverse in step, so its barrier depends on the cell's size. The main method is r²SCAN+rVV10. The other methods have only the saddle that is highest in the main one. Barriers have no measured values. The nearest checks against measurements follow, for r²SCAN+rVV10. The steepest slope of a uniform reversal's energy against its polarisation, in stress-free cells, against alloy films' coercive fields: 4.0 times as large on 9 values (mark 50%). This missed our marks. In clamped AlScN it's 6 times. Films switch by nuclei and moving walls. That slope's relative changes, against those of coercive fields: the changes are 39% off; 12 of 14 go the right way. This met our marks."], "members": [{"member": "n = 0 (Zn48O48)", "r²SCAN+rVV10": 66.9, "r²SCAN": 61.9, "PBEsol": 59.8, "LDA": 67.2, "HSE06": 55.7}, {"member": "n = 2 (Zn44Li2Al2O48)", "r²SCAN+rVV10": 61.3, "r²SCAN": 56.1, "PBEsol": 54.0, "LDA": 61.2, "HSE06": 49.5}, {"member": "n = 4 (Zn40Li4Al4O48)", "r²SCAN+rVV10": 48.3, "r²SCAN": 44.1, "PBEsol": 44.0, "LDA": 49.4, "HSE06": 38.2}, {"member": "n = 8 (Zn32Li8Al8O48)", "r²SCAN+rVV10": 46.2, "r²SCAN": 42.9, "PBEsol": 41.6, "LDA": 46.1, "HSE06": 38.3}, {"member": "n = 12 (Zn24Li12Al12O48)", "r²SCAN+rVV10": 37.5, "r²SCAN": 34.1, "PBEsol": 33.5, "LDA": 37.2, "HSE06": 30.3}], "agreement": {"margin": 2.0, "all methods": {"on_each_member's_sign": {"agree": 5, "disagree": 0}, "on_each_pair's_order": {"agree": 9, "disagree": 0, "too_close_to_tell": 1}}, "r²SCAN against r²SCAN+rVV10": {"on_each_member's_sign": {"agree": 5, "disagree": 0}, "on_each_pair's_order": {"agree": 9, "disagree": 0, "too_close_to_tell": 1}, "mean_difference": -4.22, "mean_absolute_difference_as_percent_of_the_mean_size": 8.1, "mean_absolute_difference_in_changes_between_members_as_percent_of_their_mean_size": 7.3}, "PBEsol against r²SCAN+rVV10": {"on_each_member's_sign": {"agree": 5, "disagree": 0}, "on_each_pair's_order": {"agree": 10, "disagree": 0}, "mean_difference": -5.46, "mean_absolute_difference_as_percent_of_the_mean_size": 10.5, "mean_absolute_difference_in_changes_between_members_as_percent_of_their_mean_size": 12.7}, "LDA against r²SCAN+rVV10": {"on_each_member's_sign": {"agree": 5, "disagree": 0}, "on_each_pair's_order": {"agree": 10, "disagree": 0}, "mean_difference": 0.18, "mean_absolute_difference_as_percent_of_the_mean_size": 0.7, "mean_absolute_difference_in_changes_between_members_as_percent_of_their_mean_size": 4.3}, "HSE06 against r²SCAN+rVV10": {"on_each_member's_sign": {"agree": 5, "disagree": 0}, "on_each_pair's_order": {"agree": 9, "disagree": 0, "too_close_to_tell": 1}, "mean_difference": -9.64, "mean_absolute_difference_as_percent_of_the_mean_size": 18.5, "mean_absolute_difference_in_changes_between_members_as_percent_of_their_mean_size": 16.9}}}, {"quantity": "the polarisation that reverses by the layered hexagonal structure, in μC/cm²", "methods_and_checks": ["DFT, from structures that the learned potential PET-MAD proposed. Each semilocal functional has its own relaxations, and any other method is a single point on those of r²SCAN+rVV10. The nearest checks against measurements follow, for r²SCAN+rVV10. The polarisation, against the remanent one of AlScN, AlBN, AlYN, AlGdN, GaScN and ZnMgO films: 7% off on 15 values (mark 10%); the changes are 37% off; 6 of 6 go the right way. This met our marks."], "members": [{"member": "n = 0 (Zn48O48)", "r²SCAN+rVV10": 85.4, "r²SCAN": 84.9, "PBEsol": 85.6, "LDA": 88.3}, {"member": "n = 2 (Zn44Li2Al2O48)", "r²SCAN+rVV10": 85.8, "r²SCAN": 85.3, "PBEsol": 86.0, "LDA": 88.6}, {"member": "n = 4 (Zn40Li4Al4O48)", "r²SCAN+rVV10": 85.2, "r²SCAN": 84.7, "PBEsol": 85.4, "LDA": 87.8}, {"member": "n = 8 (Zn32Li8Al8O48)", "r²SCAN+rVV10": 86.9, "r²SCAN": 86.4, "PBEsol": 86.9, "LDA": 89.4}, {"member": "n = 12 (Zn24Li12Al12O48)", "r²SCAN+rVV10": 86.0, "r²SCAN": 85.4, "PBEsol": 85.7, "LDA": 88.3}], "agreement": {"margin": 0.3, "all methods": {"on_each_member's_sign": {"agree": 5, "disagree": 0}, "on_each_pair's_order": {"agree": 5, "disagree": 0, "too_close_to_tell": 5}}, "r²SCAN against r²SCAN+rVV10": {"on_each_member's_sign": {"agree": 5, "disagree": 0}, "on_each_pair's_order": {"agree": 8, "disagree": 0, "too_close_to_tell": 2}, "mean_difference": -0.52, "mean_absolute_difference_as_percent_of_the_mean_size": 0.6, "mean_absolute_difference_in_changes_between_members_as_percent_of_their_mean_size": 5.0}, "PBEsol against r²SCAN+rVV10": {"on_each_member's_sign": {"agree": 5, "disagree": 0}, "on_each_pair's_order": {"agree": 6, "disagree": 0, "too_close_to_tell": 4}, "mean_difference": 0.06, "mean_absolute_difference_as_percent_of_the_mean_size": 0.2, "mean_absolute_difference_in_changes_between_members_as_percent_of_their_mean_size": 30.0}, "LDA against r²SCAN+rVV10": {"on_each_member's_sign": {"agree": 5, "disagree": 0}, "on_each_pair's_order": {"agree": 6, "disagree": 0, "too_close_to_tell": 4}, "mean_difference": 2.62, "mean_absolute_difference_as_percent_of_the_mean_size": 3.1, "mean_absolute_difference_in_changes_between_members_as_percent_of_their_mean_size": 37.5}}}]}